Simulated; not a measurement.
{"formula": "ScZrPSe", "space_group": "R3m", "property": "orbital make-up of the electronic states", "method": {"name": "r²SCAN, with Löwdin's projections of the states", "program": "our DFT code", "known_error": "In our tests on 61 crystals, our DFT code and VASP agreed within 0.05 eV on a centre and 1 point on a share nine times in ten, but another choice of orbitals often changes a share by 10 to 60% of itself, and typically moves a centre by 0.1 eV, or by 0.3 for an early metal's d and 0.7 for a metal's p."}, "notes": ["Our DFT code projects the states on free atoms' orbitals, made orthogonal by Löwdin's method, and our own script averages over energy, so counts and shares are approximate.", "A shell's centre is the mean energy of the middle 80% of its filled states, over all its element's atoms, and its marks are the means around their 10% and 90% points. Its count includes its share of the bonds, so a formally empty shell has one too.", "Energies are from the Fermi level, and states are counted down to −17 eV. A shell may have gaps between its marks, so its centre is a mean and needn't be a level. Weight in a distant band can pull a mark far out, and the centre too.", "Densities of states are of both spins, and are converged to about 5%, except beside narrow peaks and in dips. Those at the Fermi level are averaged over about 0.1 eV, so beside a steep edge they take in its tail.", "The rest of the states lies in shells that aren't named, such as most elements' outer s, or in no orbital, as between the atoms. Most metals' empty p shells aren't projected on, so their neighbours' counts and shares take in part of that weight.", "The d shell of Sc is wide enough to take in part of the neighbours' states, so its weight in the filled states and at the Fermi level can be too high.", "These states are calculated without spin–orbit coupling, which would split Se 4p."], "values": {"filled_shells": {"Sc 3d": {"electrons_per_atom": 2.0, "centre_eV": -2.84, "lower_mark_eV": null, "upper_mark_eV": -0.5}, "Zr 4d": {"electrons_per_atom": 3.1, "centre_eV": -3.42, "lower_mark_eV": null, "upper_mark_eV": -0.6}, "P 3p": {"electrons_per_atom": 3.8, "centre_eV": -4.04, "lower_mark_eV": -5.7, "upper_mark_eV": -2.8}, "Se 4p": {"electrons_per_atom": 4.7, "centre_eV": -4.59, "lower_mark_eV": -6.1, "upper_mark_eV": -2.9}}, "states_at_the_fermi_level_per_eV_per_atom": 0.27, "mean_states_per_eV_per_atom_in_ranges_from_the_fermi_level": {"−1.5 to 0 eV": 0.32, "−0.3 to 0 eV": 0.21, "0 to 0.3 eV": 0.35, "0 to 1.5 eV": 0.69}, "shares_at_the_fermi_level_percent": {"Zr 4d": 54, "Sc 3d": 33, "Se 4p": 4, "P 3p": 3, "the rest": 7}, "states_at_the_fermi_level_per_eV_per_atom_of_its_element": {"Sc 3d": 0.35, "Zr 4d": 0.58, "P 3p": 0.03, "Se 4p": 0.039}}, "structure": {"cell": {"a": 3.722, "c": 19.711}, "sites": [["Sc", "3a", 0, 0, 0], ["Zr", "3a", 0, 0, 0.1893], ["P", "3a", 0, 0, 0.5943], ["Se", "3a", 0, 0, 0.763]], "relaxed_in": "r²SCAN", "starting_structure": "a calculated one from the Alexandria database"}, "ground_state": {"method": "r²SCAN", "program": "our DFT code", "energy_above_hull_meV_per_atom": 74, "magnetic_order": "none"}, "notes_on_the_results": {"notes": ["Part of Sc 3d lies far down, among the s bands, which pull its lower mark down to −7.8 eV, so that isn't given as a value.", "Part of Zr 4d lies far down, among the s bands, which pull its lower mark down to −8.4 eV, so that isn't given as a value.", "Within 1.5 eV of the Fermi level the density of states, per eV and atom and averaged over about 0.1 eV, is highest (0.97) at +0.95 eV. Within 1.5 eV of the Fermi level it is lowest (0.12) at the lower end of that range."]}, "run_times": {"this_property": ["Our DFT code, r²SCAN single point with density of states (4 atoms, 11×11×11 k-mesh, 21×21×21 k-mesh for the density of states): 20 s on 16 vCPUs (AMD EPYC)."]}}